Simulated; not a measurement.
{"formula": "SrCoTaO5", "space_group": "C2/c", "property": "relaxed structure and formation energy", "method": {"name": "r²SCAN+U (U = 2.3 eV on Co)", "program": "dft", "known_error": "On oxides and halides with a U in our tests, it missed measured formation enthalpies by 0.03 eV per atom and volumes by 1% on average. Its competing phases and elements may have used any of our builds. Put on one zero, their energies agreed within 0.13 meV per atom in nine of ten, but about one magnetic run in fifty ended in another state."}, "notes": ["A learned potential took the relaxation's first steps, and DFT finished it. No distortion of lower symmetry was looked for, except any that an order of spins or orbitals brings, so the crystal may be unstable against one.", "The values with spin–orbit coupling rest on a further run, with no atom moved and the spins started along c. All the others leave it out.", "The hull is built from a list of measured and predicted phases of these elements, in the same method. Most of those were relaxed by a learned potential and then loosely by DFT, which in a few left the potential's cell as it was.", "The energies of the metals with a U, and of O₂, F₂ and Cl₂, each have a shift that is fitted to measured formation enthalpies.", "A label such as O1 counts that element's sites, in the structure's order.", "The formation energy is relative to fcc Sr (ferromagnetic in r²SCAN, unlike the real metal; the moments lower that metal by about 8 meV per Sr atom), Co's fitted energy, bcc Ta and O₂'s fitted energy.", "Our list of phases has no other structure of this formula, so none was compared.", "Its gap is called direct or indirect in the zone of the magnetic cell, which is twice as large as the crystal's primitive cell and folds its bands.", "In our tests on oxides, the gap in r²SCAN with a U missed measured ones by 0.5 eV on average, and was about as often too wide as too narrow.", "r²SCAN+U can choose the wrong magnetic order, or give one to a crystal that really has none."], "caution": "Some of these results are doubtful; see the notes after them.", "values": {"formation_energy_eV_per_atom": -2.666, "energy_above_hull_meV_per_atom": 70, "band_gap_eV": 1.56, "gap_is_direct": false, "least_direct_gap_eV": 1.64, "density_g_per_cm3": 6.22, "volume_Å3_per_atom": 13.6, "magnetic_order": "antiferromagnetic", "kind_of_order_is_decided_in_this_method": true, "net_moment_μB_per_formula_unit": 0.0, "formation_energy_with_spin_orbit_eV_per_atom": -2.665, "band_gap_with_spin_orbit_eV": 1.56, "dimensions_of_bonding": 3, "is_polar": false, "nearest_neighbours_Å": {"Co–O": 1.85, "Ta–O": 1.96, "Sr–O": 2.49}, "neighbours": {"Sr": "9 O (7 at 2.49 to 2.73 and 2 at 3.37 Å) and 1 Co at 3.29 Å [2 more O at 3.81 Å]", "Co": "4 O (2 at 1.85 and 2 at 1.86 Å) [CoO₄ tetrahedron, angles 100 to 120°]", "Ta": "6 O (2 at 1.96, 2 at 1.99 and 2 at 2.00 Å) [TaO₆ octahedron]", "O1": "2 Ta at 1.96 Å (145° apart) and 1 Sr at 2.49 Å", "O2": "1 Co at 1.86 Å, 1 Ta at 2.00 Å (Co–O–Ta 132°) and 2 Sr at 2.57 and 2.73 Å", "O3": "1 Co at 1.85 Å, 1 Ta at 1.99 Å (Co–O–Ta 138°) and 2 Sr at 2.54 and 3.37 Å"}, "shortest_distances_of_other_pairs_Å": {"Co–Ta": 3.53, "Sr–Ta": 3.55, "Ta–Ta": 3.73}, "lowest_mixture_of_other_formulas": [{"formula": "Sr2Ta2O7", "space_group": "Cmcm", "share_of_atoms": 0.688, "formation_energy_eV_per_atom": -3.425, "structure_is_from": "the Materials Project"}, {"formula": "Co3O4", "space_group": "Fd-3m", "share_of_atoms": 0.292, "formation_energy_eV_per_atom": -1.309, "structure_is_from": "the Materials Project"}, {"formula": "O2", "share_of_atoms": 0.021}], "energy_above_that_mixture_meV_per_atom": 70}, "structure": {"cell": {"a": 6.72, "b": 9.374, "c": 7.455, "beta": 112.1}, "sites": [["Sr", "4e", 0, 0.3294, 0.25], ["Co", "4e", 0, 0.6808, 0.25], ["Ta", "4a", 0, 0, 0], ["O", "4e", 0, 0.0636, 0.25], ["O", "8f", 0.09, 0.1974, 0.5977], ["O", "8f", 0.1918, 0.4459, 0.9189]], "relaxed_in": "r²SCAN+U (U = 2.3 eV on Co)", "before_relaxation": {"source": "a calculated one from the Alexandria database", "space_group": "C2/c", "cell": {"a": 6.835, "b": 9.423, "c": 7.553, "beta": 112.69}, "sites": [["Sr", "4e", 0, 0.3284, 0.25], ["Co", "4e", 0, 0.6808, 0.25], ["Ta", "4a", 0, 0, 0], ["O", "4e", 0, 0.0619, 0.25], ["O", "8f", 0.0885, 0.1986, 0.5971], ["O", "8f", 0.193, 0.4463, 0.9151]]}}, "notes_on_the_results": {"notes": ["In a separate calculation of its elastic constants at 0 K, a strain lowered the structure's energy, so it came out mechanically unstable. These values are for it undistorted.", "Through its 9 O, Sr shares edges with 4 Sr, 3 Co and 4 Ta, and corners with 2 Co and 2 Ta. Through its 4 O, Co shares edges with 3 Sr, and corners with 2 Sr and 4 Ta. Through its 6 O, Ta shares edges with 4 Sr, and corners with 2 Sr, 4 Co and 2 Ta (Ta–O–Ta 145°).", "Occupations of the d shells' natural orbitals, out of 1 for each spin, with U = 2.3 eV on Co: Co, majority 1.00 × 2, 0.99 × 3 and minority 0.99, 0.33, 0.23 × 2, 0.18.", "The electrons with a U may settle in several states, and this is the lowest that a search found in this cell."]}, "run_times": {"relaxation_and_ground_state": ["The learned potential PET-OMat, first guess at the structure, which DFT may not use (16 atoms): 11 s on 4 vCPUs (Intel Xeon).", "r²SCAN+U single point, 10 runs (spin-polarised): from 13 s (16 atoms, 48 k-points, light settings) to 30 s (16 atoms, 45 k-points, light settings) on 4 vCPUs (AMD EPYC), summing to 3.4 min.", "r²SCAN+U single point, 10 runs (spin-polarised): from 14 s (32 atoms, 24 k-points, light settings) to 46 s (32 atoms, 96 k-points) on 16 vCPUs (AMD EPYC), summing to 3.4 min.", "r²SCAN+U search for the lowest filling of the orbitals, 2 runs (spin-polarised, light settings): 29 s (32 atoms, 8 k-points) and 2.6 min (16 atoms, 18 k-points) on 4 vCPUs (AMD EPYC).", "r²SCAN+U relaxation (16 atoms, 45 k-points, spin-polarised, 6 steps): 13 s on 16 vCPUs (AMD EPYC).", "r²SCAN+U single point (16 atoms, 45 k-points, light settings): 6 s on 4 vCPUs (AMD EPYC).", "r²SCAN+U single point with band energies, 4 runs (32 atoms, spin-polarised): from 19 s (20 k-points, bands at 15 k-points) to 56 s (96 k-points, bands at 42 k-points) on 16 vCPUs (AMD EPYC), summing to 2.8 min.", "r²SCAN+U+SOC single point with band energies (32 atoms, 20 k-points, bands at 15 k-points): 4.3 min on 16 vCPUs (AMD EPYC).", "Together these used 3.3 vCPU-hours."]}}